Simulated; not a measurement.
{"formula": "Sn2SeS", "space_group": "Pmn2_1", "property": "electric field gradients and quadrupole couplings", "method": {"name": "r²SCAN+rVV10", "program": "dft", "known_error": "In our tests on 74 crystals, 83 quadrupole couplings of various elements lay typically 10% from the measured ones, and within 25% four times in five, though small ones can be far off."}, "notes": ["The gradients are for atoms at rest. Vzz is the tensor's principal value of largest size. A coupling is the size of eQVzz/h, for the isotope's tabulated quadrupole moment Q (Stone, IAEA, INDC(NDS)-0833, 2021). A site's number counts its element's sites in the structure's order.", "Spin–orbit coupling is left out, which can move the gradients at and beside Sn. In our tests it moved some heavy elements' by next to nothing, and Bi's in Bi₂Se₃ by over half."], "caution": "The crystal's structure or ground state is in some doubt; see the notes after the results.", "structure": {"cell": {"a": 4.038, "b": 11.342, "c": 4.524}, "sites": [["Sn", "2a", 0, 0.1278, 0], ["Sn", "2a", 0, 0.6364, 0.2549], ["Se", "2a", 0, 0.3952, 0.349], ["S", "2a", 0, 0.9019, 0.8756]], "relaxed_in": "r²SCAN+rVV10", "starting_structure": "a calculated one from the Open Quantum Materials Database"}, "values": {"sites": {"Sn1": {"Vzz_1e21_V_per_m2": -13.2, "asymmetry": 0.24}, "Sn2": {"Vzz_1e21_V_per_m2": -11.5, "asymmetry": 0.46}, "Se": {"Vzz_1e21_V_per_m2": -6.38, "asymmetry": 0.25}, "S": {"Vzz_1e21_V_per_m2": -4.63, "asymmetry": 0.14, "Vzz_axis": "at 56° to its shortest bond (to Sn)", "isotope": "33S", "quadrupole_coupling_size_MHz": 7.77, "highest_NQR_line_MHz": 3.9}}}, "ground_state": {"method": "r²SCAN+rVV10", "program": "dft", "energy_above_hull_meV_per_atom": 5, "magnetic_order": "none"}, "notes_on_the_results": {"notes": ["Among the atoms of S, Vzz lies along 2 different directions.", "By Löwdin's projections, S's p orbital along the axis of Vzz holds 1.64 electrons, and the two across it 1.49 each on average. These counts move charge from anions to cations, so they compare only between sites with like neighbours, and to about 0.03 electron. In our tests an imbalance of under 0.2 electron followed the gradient poorly.", "The remaining notes are on the crystal's structure and ground state.", "At its size, the gap in r²SCAN+rVV10 is typically 20 to 40% too narrow, by our tests, and can be under half the real one."]}, "run_times": {"this_property": ["r²SCAN+rVV10 single point with electric field gradients (8 atoms, 192 k-points): 20 s on 4 vCPUs (AMD EPYC).", "r²SCAN+rVV10 single point (8 atoms, 192 k-points): 25 s on 4 vCPUs (AMD EPYC).", "Together these used 3.0 vCPU-minutes."]}}